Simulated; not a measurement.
{"material": "In(101) on ScPO₄(100) (zircon structure)", "family": "metal films on oxides and halides", "design": {"metal": "In(101)", "substrate": "ScPO4(100)"}, "interface": "In(101) on ScPO₄(100) (zircon structure)", "metal_structure": "body-centred tetragonal", "model": "A clean film on a clean face, at 0 K. It is strained to a common cell with at least six of its atoms to a layer, and never to a smaller one or a multiple of that, even where the two lattices match, so it usually meets the face at many different sites. The work of adhesion is the work to part them, or twice the metal's surface energy if that is less. The contact angle follows from it by the Young–Dupré equation.", "method": "r²SCAN+rVV10 with PAW at 450 eV, in the DFT code. The learned potential PET-MAD searched for the face's reconstruction and the film's placing, and DFT relaxed the lowest that it found, with the ceramic's lower half held and the film's outer layers rigid. There is no dipole correction. Each material's crystal and surface energy, and an insulator's band edges, were calculated once beforehand, and aren't among this design's timed runs.", "check_against_measurements": {"summary": "The work of adhesion was compared with published wetting, mostly read at second hand (Harding 1970, Ogino 1973, Li 1992, Gladkikh 2015, and others). Nearly all is of liquid drops, whose works were divided by 0.78, the median ratio of the liquids' measured tensions to the calculated surface energies. On 46 pairs, changes were 0.73 J/m² off, against 0.84 for predicting none, but changes of substrate alone were no better than predicting none, and Fe, Co and Ni on silica came out about 1 J/m² too low. So the least change is supported only for a change of metal. A single contact angle, fitted to all pairs, does better, at 0.60. Pairs that reacted in the laboratory were left out, though some are allowed here, such as Ti on MgO. The angle was not scored, and the height and the barrier are unchecked. Three pairs that were found later, on Y₂O₃ and BaTiO₃, were missed by 0.4 to 0.6 J/m², and leave those figures nearly as they are. Only 16 of the listed crystals were compared, so the rest are unchecked, as are films of Sb, Bi and compounds.", "properties": {"work of adhesion": {"bar": "missed, with an error in a change of 0.73 J/m² where at most 0.45 was allowed, and 73% of signs right where 80% were needed", "least_change_taken_as_resolved": "0.8 J/m²"}}, "failed": {"a work of adhesion's change between two substrates": "an error in a change of 0.68 J/m², against a bar of 0.45 and 0.60 for predicting no change"}}, "known_limit": "The work to part is the strained film's, while the metal's surface energy is the unstrained one. The contact angle, the cap on the work of adhesion and any interface energy therefore mix the two, and may be biased where the strain changes the film's area by over 5%, as it does in this cell. The size of that bias wasn't calculated.", "work_of_adhesion_J_per_m2": 0.41, "work_to_part_J_per_m2": 0.41, "work_to_part_before_sides_relax_J_per_m2": 0.46, "work_to_part_by_PET_MAD_J_per_m2": 0.26, "given_back_as_sides_relax_J_per_m2": {"film": 0.01, "ceramic": 0.03}, "contact_angle_degrees": 101, "metal_surface_energy_J_per_m2": 0.52, "ceramic_surface_energy_mean_of_both_faces_J_per_m2": 0.94, "first_layer_above_highest_ceramic_atom_angstrom": 2.5, "first_layer_to_nearest_ceramic_atom": {"In–O": {"least_angstrom": 2.58, "mean_angstrom": 3.17, "film_atoms": 13, "film_atoms_near_the_least": 5, "near_means_within_angstrom": 0.35}, "In–Sc": {"least_angstrom": 3.7, "mean_angstrom": 4.09, "film_atoms": 13, "film_atoms_near_the_least": 4, "near_means_within_angstrom": 0.35}, "In–P": {"least_angstrom": 3.82, "mean_angstrom": 4.03, "film_atoms": 13, "film_atoms_near_the_least": 9, "near_means_within_angstrom": 0.35}}, "in_the_top_angstrom_of_a_cell_of_the_bare_face": "2 O", "area_angstrom2": 114.0, "film_principal_strains": [-0.0111, -0.0662], "angle_as_laid_between_film_shortest_in_plane_bond_and_face_shortest_repeat_degrees": 54.8, "k_mesh": [3, 2, 1], "electron_barrier_with_HSE06_edges_eV": 1.82, "ceramic_HSE06_gap_on_its_mesh_eV": 6.75, "barrier_range_over_the_middle_atoms_eV": 0.16, "barrier_definition": "The bulk's HSE06 conduction edge, lined up on the electrostatic potential at the slab's middle atoms, less the slab's r²SCAN+rVV10 Fermi level. The range is the span of those atoms' line-ups. That span is between single sites of a thin, relaxed slab, and isn't the mean's error. In 173 test designs the innermost atoms alone moved the mean by at most about 0.25 eV.", "bulk_HSE06_and_r2SCAN_edges_seconds_on_16_CPUs": 99, "crystals": ["ScPO₄ is indexed in I41/amd, with a = 6.565 Å, c = 5.790 Å, as DFT relaxed it. It started from the Crystallography Open Database's entry 9001949, which PET-MAD relaxed first."], "structure_relaxed_by_PET_MAD": {"cell_angstrom": [[5.79, 6.565, 0.0], [-11.579, 6.565, 0.0], [0.0, 0.0, 31.549]], "elements": ["O", "O", "O", "O", "O", "O", "Sc", "Sc", "Sc", "Sc", "Sc", "Sc", "P", "P", "P", "O", "O", "O", "P", "P", "P", "O", "O", "O", "O", "O", "O", "O", "O", "O", "O", "O", "O", "O", "O", "O", "O", "O", "O", "O", "O", "O", "Sc", "Sc", "Sc", "Sc", "Sc", "Sc", "P", "P", "P", "P", "P", "P", "O", "O", "O", "O", "O", "O", "O", "O", "O", "O", "O", "O", "O", "O", "O", "O", "O", "O", "O", "O", "O", "O", "O", "O", "Sc", "Sc", "Sc", "Sc", "Sc", "Sc", "P", "P", "P", "P", "P", "P", "O", "O", "O", "O", "O", "O", "O", "O", "O", "O", "O", "O", "O", "O", "O", "O", "O", "O", "In", "In", "In", "In", "In", "In", "In", "In", "In", "In", "In", "In", "In", "In", "In", "In", "In", "In", "In", "In", "In", "In", "In", "In", "In", "In", "In", "In", "In", "In", "In", "In", "In", "In", "In", "In", "In", "In", "In", "In", "In", "In", "In", "In", "In", "In", "In", "In", "In", "In", "In", "In"], "positions_angstrom": [[-1.841, 6.566, 5.501], [-7.631, 6.566, 5.501], [3.948, 6.566, 5.501], [-2.501, 9.847, 5.5], [-8.291, 9.847, 5.5], [-2.501, 3.282, 5.5], [-4.249, 9.849, 6.745], [1.54, 3.284, 6.745], [-4.249, 3.284, 6.745], [-5.882, 6.565, 6.744], [5.697, 6.565, 6.744], [-0.093, 6.565, 6.744], [-2.889, 6.565, 6.591], [-8.678, 6.565, 6.591], [2.901, 6.565, 6.591], [-3.914, 11.962, 6.571], [1.876, 5.397, 6.571], [-3.914, 5.397, 6.571], [-1.454, 9.848, 6.59], [-7.244, 9.848, 6.59], [-1.454, 3.283, 6.59], [-3.911, 7.734, 6.576], [-9.701, 7.734, 6.576], [1.878, 7.734, 6.576], [-0.43, 8.68, 6.573], [-6.219, 8.68, 6.573], [-0.43, 2.115, 6.573], [-6.22, 4.452, 6.573], [-6.22, 11.017, 6.573], [-0.43, 4.452, 6.573], [-1.984, 6.563, 7.872], [-7.774, 6.563, 7.872], [3.805, 6.563, 7.872], [-2.358, 9.849, 7.872], [-8.148, 9.849, 7.872], [-2.358, 3.284, 7.872], [-5.323, 6.564, 8.785], [-11.112, 6.564, 8.785], [0.467, 6.564, 8.785], [-4.81, 9.848, 8.785], [0.98, 3.283, 8.785], [-4.81, 3.283, 8.785], [-1.448, 6.565, 9.972], [-7.237, 6.565, 9.972], [4.342, 6.565, 9.972], [-2.895, 9.848, 9.972], [2.895, 3.282, 9.972], [-2.895, 3.282, 9.972], [-5.79, 9.848, 9.972], [-0.0, 3.282, 9.972], [-5.79, 3.282, 9.972], [-4.342, 6.565, 9.972], [-10.132, 6.565, 9.972], [1.447, 6.565, 9.972], [-6.765, 4.47, 9.972], [-6.765, 11.035, 9.972], [-0.975, 4.47, 9.972], [-9.157, 5.378, 9.972], [2.422, 5.378, 9.972], [-3.367, 5.378, 9.972], [-0.975, 8.66, 9.972], [-6.765, 8.66, 9.972], [-0.975, 2.095, 9.972], [-3.367, 7.752, 9.972], [-9.157, 7.752, 9.972], [2.422, 7.752, 9.972], [-4.82, 9.845, 11.18], [0.97, 3.284, 11.181], [-4.817, 3.284, 11.178], [-5.312, 6.564, 11.181], [-11.101, 6.569, 11.181], [0.475, 6.566, 11.179], [-2.363, 9.843, 12.115], [-8.153, 9.835, 12.133], [-2.364, 3.281, 12.133], [-1.98, 6.562, 12.135], [-7.769, 6.576, 12.136], [3.81, 6.567, 12.115], [-4.264, 9.846, 13.186], [1.512, 3.288, 13.184], [-4.289, 3.278, 13.182], [-5.846, 6.56, 13.184], [5.715, 6.563, 13.192], [-0.053, 6.57, 13.185], [-2.894, 6.561, 13.388], [-8.69, 6.564, 13.384], [2.903, 6.564, 13.378], [-1.455, 9.846, 13.378], [-7.23, 9.848, 13.38], [-1.443, 3.285, 13.381], [-3.911, 7.731, 13.409], [-9.696, 7.742, 13.424], [1.883, 7.738, 13.398], [-0.432, 8.676, 13.398], [-6.223, 8.67, 13.417], [-0.429, 2.115, 13.41], [-3.917, 11.962, 13.398], [1.877, 5.395, 13.398], [-3.91, 5.388, 13.411], [-6.223, 4.453, 13.395], [-6.213, 11.016, 13.393], [-0.432, 4.459, 13.404], [-1.86, 6.563, 14.51], [-7.657, 6.541, 14.511], [3.931, 6.551, 14.494], [-2.484, 9.854, 14.494], [-8.256, 9.878, 14.512], [-2.476, 3.287, 14.508], [1.575, 6.991, 17.542], [0.362, 4.041, 17.61], [4.699, 7.506, 17.642], [0.01, 9.673, 17.561], [-1.556, 6.561, 17.062], [-2.664, 3.501, 17.001], [-3.096, 9.195, 17.474], [-4.571, 6.071, 17.618], [-4.997, 11.644, 17.533], [-6.298, 8.633, 17.706], [-7.669, 5.683, 16.881], [3.466, 4.463, 16.82], [-9.462, 8.068, 17.719], [1.773, 5.185, 20.293], [0.385, 2.127, 20.376], [4.835, 5.648, 20.326], [-0.068, 7.677, 20.317], [-1.354, 4.686, 20.307], [3.049, 8.228, 20.339], [-3.139, 7.2, 20.319], [-4.421, 4.195, 20.299], [-4.878, 9.726, 20.348], [-6.33, 6.646, 20.359], [-1.759, 10.247, 20.282], [-8.038, 9.258, 20.356], [-3.607, 12.706, 20.328], [1.841, 5.217, 23.35], [0.505, 2.187, 23.35], [4.959, 5.722, 23.35], [0.06, 7.742, 23.35], [-1.276, 4.712, 23.35], [-2.612, 1.682, 23.35], [-3.058, 7.237, 23.35], [-4.394, 4.207, 23.35], [-4.839, 9.762, 23.35], [-6.175, 6.732, 23.35], [-7.511, 3.702, 23.35], [-7.957, 9.257, 23.35], [-9.293, 6.227, 23.35], [0.064, 5.776, 26.049], [-1.272, 2.746, 26.049], [3.182, 6.281, 26.049], [-1.717, 8.301, 26.049], [-3.053, 5.271, 26.049], [-4.389, 2.241, 26.049], [-4.835, 7.796, 26.049], [-6.171, 4.766, 26.049], [-6.616, 10.321, 26.049], [-7.952, 7.291, 26.049], [-3.499, 10.826, 26.049], [1.846, 3.251, 26.049], [-11.07, 6.786, 26.049]]}, "structure_relaxed_by_DFT": {"cell_angstrom": [[5.79, 6.565, 0.0], [-11.579, 6.565, 0.0], [0.0, 0.0, 31.549]], "elements": ["O", "O", "O", "O", "O", "O", "Sc", "Sc", "Sc", "Sc", "Sc", "Sc", "P", "P", "P", "O", "O", "O", "P", "P", "P", "O", "O", "O", "O", "O", "O", "O", "O", "O", "O", "O", "O", "O", "O", "O", "O", "O", "O", "O", "O", "O", "Sc", "Sc", "Sc", "Sc", "Sc", "Sc", "P", "P", "P", "P", "P", "P", "O", "O", "O", "O", "O", "O", "O", "O", "O", "O", "O", "O", "O", "O", "O", "O", "O", "O", "O", "O", "O", "O", "O", "O", "Sc", "Sc", "Sc", "Sc", "Sc", "Sc", "P", "P", "P", "P", "P", "P", "O", "O", "O", "O", "O", "O", "O", "O", "O", "O", "O", "O", "O", "O", "O", "O", "O", "O", "In", "In", "In", "In", "In", "In", "In", "In", "In", "In", "In", "In", "In", "In", "In", "In", "In", "In", "In", "In", "In", "In", "In", "In", "In", "In", "In", "In", "In", "In", "In", "In", "In", "In", "In", "In", "In", "In", "In", "In", "In", "In", "In", "In", "In", "In", "In", "In", "In", "In", "In", "In"], "positions_angstrom": [[-1.841, 6.566, 5.501], [-7.631, 6.566, 5.501], [3.948, 6.566, 5.501], [-2.501, 9.847, 5.5], [-8.291, 9.847, 5.5], [-2.501, 3.282, 5.5], [-4.249, 9.849, 6.745], [1.54, 3.284, 6.745], [-4.249, 3.284, 6.745], [-5.882, 6.565, 6.744], [5.697, 6.565, 6.744], [-0.093, 6.565, 6.744], [-2.889, 6.565, 6.591], [-8.678, 6.565, 6.591], [2.901, 6.565, 6.591], [-3.914, 11.962, 6.571], [1.876, 5.397, 6.571], [-3.914, 5.397, 6.571], [-1.454, 9.848, 6.59], [-7.244, 9.848, 6.59], [-1.454, 3.283, 6.59], [-3.911, 7.734, 6.576], [-9.701, 7.734, 6.576], [1.878, 7.734, 6.576], [-0.43, 8.68, 6.573], [-6.219, 8.68, 6.573], [-0.43, 2.115, 6.573], [-6.22, 4.452, 6.573], [-6.22, 11.017, 6.573], [-0.43, 4.452, 6.573], [-1.984, 6.563, 7.872], [-7.774, 6.563, 7.872], [3.805, 6.563, 7.872], [-2.358, 9.849, 7.872], [-8.148, 9.849, 7.872], [-2.358, 3.284, 7.872], [-5.323, 6.564, 8.785], [-11.112, 6.564, 8.785], [0.467, 6.564, 8.785], [-4.81, 9.848, 8.785], [0.98, 3.283, 8.785], [-4.81, 3.283, 8.785], [-1.448, 6.565, 9.972], [-7.237, 6.565, 9.972], [4.342, 6.565, 9.972], [-2.895, 9.848, 9.972], [2.895, 3.282, 9.972], [-2.895, 3.282, 9.972], [-5.79, 9.848, 9.972], [-0.0, 3.282, 9.972], [-5.79, 3.282, 9.972], [-4.342, 6.565, 9.972], [-10.132, 6.565, 9.972], [1.447, 6.565, 9.972], [-6.765, 4.47, 9.972], [-6.765, 11.035, 9.972], [-0.975, 4.47, 9.972], [-9.157, 5.378, 9.972], [2.422, 5.378, 9.972], [-3.367, 5.378, 9.972], [-0.975, 8.66, 9.972], [-6.765, 8.66, 9.972], [-0.975, 2.095, 9.972], [-3.367, 7.752, 9.972], [-9.157, 7.752, 9.972], [2.422, 7.752, 9.972], [-4.808, 9.842, 11.156], [0.98, 3.28, 11.159], [-4.807, 3.28, 11.155], [-5.323, 6.567, 11.158], [-11.113, 6.571, 11.157], [0.465, 6.567, 11.156], [-2.381, 9.842, 12.048], [-8.172, 9.824, 12.066], [-2.383, 3.268, 12.061], [-1.96, 6.576, 12.059], [-7.75, 6.592, 12.068], [3.825, 6.573, 12.051], [-4.283, 9.852, 13.213], [1.508, 3.286, 13.241], [-4.294, 3.281, 13.218], [-5.846, 6.563, 13.237], [5.729, 6.561, 13.22], [-0.048, 6.564, 13.209], [-2.892, 6.566, 13.301], [-8.684, 6.562, 13.31], [2.898, 6.566, 13.299], [-1.451, 9.846, 13.294], [-7.237, 9.852, 13.308], [-1.45, 3.283, 13.303], [-3.9, 7.738, 13.328], [-9.694, 7.735, 13.36], [1.887, 7.74, 13.316], [-0.442, 8.67, 13.306], [-6.227, 8.677, 13.349], [-0.441, 2.111, 13.336], [-3.901, 11.954, 13.28], [1.884, 5.396, 13.3], [-3.893, 5.387, 13.298], [-6.229, 4.453, 13.295], [-6.226, 11.023, 13.279], [-0.45, 4.462, 13.295], [-1.866, 6.561, 14.429], [-7.67, 6.527, 14.444], [3.918, 6.554, 14.424], [-2.47, 9.853, 14.42], [-8.246, 9.886, 14.444], [-2.474, 3.294, 14.433], [1.578, 6.927, 16.945], [0.4, 3.928, 16.708], [4.826, 7.449, 17.098], [0.005, 9.525, 16.816], [-1.553, 6.41, 16.988], [-2.677, 3.417, 17.028], [-3.069, 9.059, 17.12], [-4.647, 5.92, 16.737], [-4.975, 11.521, 16.666], [-6.196, 8.54, 17.035], [-7.7, 5.498, 16.999], [3.507, 4.454, 16.998], [-9.408, 8.022, 17.154], [1.848, 5.131, 19.785], [0.556, 2.157, 19.812], [4.986, 5.623, 19.804], [0.082, 7.678, 19.751], [-1.216, 4.633, 19.827], [3.194, 8.153, 19.862], [-3.07, 7.11, 19.845], [-4.353, 4.142, 19.755], [-4.774, 9.728, 19.795], [-6.16, 6.638, 19.77], [-1.641, 10.196, 19.858], [-7.889, 9.208, 19.86], [-3.506, 12.682, 19.849], [1.729, 5.285, 22.814], [0.393, 2.255, 22.814], [4.846, 5.79, 22.814], [-0.053, 7.81, 22.814], [-1.389, 4.78, 22.814], [-2.725, 1.75, 22.814], [-3.17, 7.305, 22.814], [-4.506, 4.275, 22.814], [-4.952, 9.83, 22.814], [-6.288, 6.8, 22.814], [-7.624, 3.77, 22.814], [-8.069, 9.325, 22.814], [-9.405, 6.295, 22.814], [-0.048, 5.844, 25.513], [-1.384, 2.814, 25.513], [3.069, 6.349, 25.513], [-1.83, 8.369, 25.513], [-3.166, 5.339, 25.513], [-4.502, 2.309, 25.513], [-4.947, 7.864, 25.513], [-6.284, 4.834, 25.513], [-6.729, 10.389, 25.513], [-8.065, 7.359, 25.513], [-3.611, 10.894, 25.513], [1.733, 3.319, 25.513], [-11.182, 6.854, 25.513]]}, "run_times": ["search of a film's placings with PET-MAD (160 atoms): 246 s on 16 vCPUs (AMD EPYC).", "r²SCAN+rVV10 relaxation of a slab, 5 runs (52 to 160 atoms): 44 to 824 s each on 16 vCPUs (AMD EPYC, Intel Xeon).", "r²SCAN+rVV10 levels of a slab (160 atoms): 104 s on 16 vCPUs (Intel Xeon)."]}